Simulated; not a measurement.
{"series": "Ru(acac)3* → Ru(CH3C(O)CC(CH3)O)(acac)2* + H* (acac is acetylacetonate, C5H7O2), on the clean faces of conductors", "what_changes": "the face", "about": "These values are gathered from the members' own records, and the series may have further members that aren't given here. A pair of members is compared in the methods that have both. The methods disagree on it if two put it in opposite orders, each by more than any stated margin, and it's otherwise too close to tell if one is within that margin. Signs are counted likewise. A percentage is null where the mean size is within the margin. Agreement between methods doesn't show that they're right.", "quantities": [{"quantity": "the reaction's energy, in eV", "methods_and_checks": ["Plane-wave PAW DFT. rev-vdW-DF2 made the structures and vibrations, from starts that learned potentials proposed, and r²SCAN+rVV10, optB88-vdW and RPBE are single points on those structures. optB88-vdW is close kin to rev-vdW-DF2, so their agreement shows little, and RPBE has no dispersion, so it binds large fragments too weakly. A star marks what is adsorbed. Each fragment is alone in its cell on a clean face, where a film that grows is crowded and rough. Energies are electronic, with no zero-point energy unless they say so. Against 9 binding energies of H, O and small molecules on Ru, Rh and Ir, derived from measurements, the mean absolute error was 0.33 eV (29% of the mean size) in rev-vdW-DF2, 0.49 (43%) in r²SCAN+rVV10, 0.33 (29%) in optB88-vdW and 0.29 (25%) in RPBE. In rev-vdW-DF2, all of them were too strong. RPBE's error is mostly that of NH₃ and two alkanes, which it binds too weakly or not at all. In rev-vdW-DF2, 7 differences between them of over 0.2 eV (0.61 on average) were 25% off, and 100% had the right sign. So rev-vdW-DF2 missed our pass mark (0.2 eV and 25%, with differences under 50% off and 85% right in sign). Trends between faces are barely tested. No measured case had a halogen, a precursor or a large ligand, or was on Mo or a compound. In all 26 whole reactions that were checked against tabulated enthalpies (of metal halides, carbonyls and RuO₄), all four methods put the way from the gaseous precursor to the film too far uphill, by a mean 1.6 to 1.9 eV a molecule (47% to 57% of the mean size). Their spread doesn't show this error, and how it's shared among the steps is unknown."], "members": [{"member": "CsCl-type RuSi(110)", "note": "Ru(acac)3* is taken as it lands from the gas, with no full bond from its Ru to the slab. A form with one may be much lower, and may be the one in which it lands on another face.", "rev-vdW-DF2": -1.22, "r²SCAN+rVV10": -1.28, "optB88-vdW": -1.29, "RPBE": -0.96}, {"member": "RuAl(100)", "note": "Ru(acac)3* is taken as it lands from the gas, with no full bond from its Ru to the slab. A form with one may be much lower, and may be the one in which it lands on another face. ", "r²SCAN+rVV10": -2.31, "optB88-vdW": -2.63, "RPBE": -1.74}]}, {"quantity": "the barrier, as the rise from the reactants to the highest of them, the top and the products, in eV", "methods_and_checks": ["Plane-wave PAW DFT. rev-vdW-DF2 made the structures and vibrations, from starts that learned potentials proposed, and r²SCAN+rVV10, optB88-vdW and RPBE are single points on those structures. optB88-vdW is close kin to rev-vdW-DF2, so their agreement shows little, and RPBE has no dispersion, so it binds large fragments too weakly. A star marks what is adsorbed. Each fragment is alone in its cell on a clean face, where a film that grows is crowded and rough. Energies are electronic, with no zero-point energy unless they say so. Against 15 barriers of small molecules on Ru, Rh, Ir and NiAl, derived from measurements (three are those of functionals that match molecular beams, one of them RPBE), the mean absolute error was 0.41 eV (46% of the mean size) in rev-vdW-DF2, 0.50 (55%) in r²SCAN+rVV10, 0.35 (39%) in optB88-vdW and 0.16 (18%) in RPBE. On average rev-vdW-DF2 put the 7 from the gas 0.56 eV (77%) too low, the 5 splittings on the surface 0.29 eV (31%) too low and the 3 recombinations 0.28 eV (22%) too high. In rev-vdW-DF2, 29 differences between them of over 0.2 eV (0.87 on average) were 58% off, and 86% had the right sign. So rev-vdW-DF2 missed our pass mark (0.2 eV and 25%, with differences under 50% off and 85% right in sign). RPBE met it. Trends between faces are barely tested. No measured case had a halogen, a precursor or a large ligand, or was on Mo or a silicide. In all 26 whole reactions that were checked against tabulated enthalpies (of metal halides, carbonyls and RuO₄), all four methods put the way from the gaseous precursor to the film too far uphill, by a mean 1.6 to 1.9 eV a molecule (47% to 57% of the mean size). Their spread doesn't show this error, and how it's shared among the steps is unknown."], "members": [{"member": "CsCl-type RuSi(110)", "note": "Ru(acac)3* is taken as it lands from the gas, with no full bond from its Ru to the slab. A form with one may be much lower, and may be the one in which it lands on another face. ", "rev-vdW-DF2": 0.84, "r²SCAN+rVV10": 0.92, "optB88-vdW": 0.88, "RPBE": 0.88}, {"member": "RuAl(100)", "note": "Ru(acac)3* is taken as it lands from the gas, with no full bond from its Ru to the slab. A form with one may be much lower, and may be the one in which it lands on another face. ", "r²SCAN+rVV10": 2.32, "optB88-vdW": 2.04, "RPBE": 3.02}]}]}